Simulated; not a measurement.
{"formula": "Mo2(PO4)3", "space_group": "P1", "property": "refractive index and optical absorption", "method": {"name": "r²SCAN+U by independent particles, moved to HSE06's gap, without excitons, local fields, phonons or spin–orbit coupling", "program": "dft", "known_error": "We have no test on magnets, and in our tests on 54 other crystals with direct gaps over 1.2 eV, it missed the refractive index measured below the gap by 3% on average."}, "notes": ["Those differ slightly, which adds to the error of any difference between the runs, and can by itself fail a check.", "In a magnet one shift for all transitions is crude, and those within an ion's own shell, which colour many such crystals, are missing.", "The onsets share the error of HSE06's gap. In our one test on a magnet of a 4d or 5d metal HSE06's gap was about 2 eV wider than the measured one, and in 44 magnetic insulators of 3d metals it missed by 0.7 eV on average.", "Coordinates of k are in the reciprocal axes of the conventional cell.", "The remaining notes are on the crystal's structure and ground state.", "The gap in r²SCAN+U may be too narrow, but a U on Mo or W can also open a gap in a crystal that is really a metal.", "r²SCAN+U can choose the wrong magnetic order, or give one to a crystal that really has none."], "caution": "Some of these results are doubtful; see the notes after them.", "values": {"refractive_index_at_long_wavelengths": 1.98, "electronic_permittivity": 3.93, "refractive_index_at_589_nm": 2.02, "refractive_index_at_589_nm_by_polarisation": {"at 53° from a": 1.94, "at 50° from b": 1.97, "at 21° from c": 2.14}, "birefringence_at_long_wavelengths": 0.122, "birefringence_at_589_nm": 0.201, "abbe_number": null, "onset_of_direct_absorption_at_1_per_μm_eV": 1.34, "onset_above_band_gap_eV": 0.01, "onset_of_direct_absorption_at_10_per_μm_eV": 3.26, "direct_absorption_at_589_nm_per_μm": 3.8, "efficiency_of_an_ideal_solar_cell_0.5_μm_thick_by_direct_absorption_percent": 30.9}, "structure": {"cell": {"a": 8.566, "b": 8.608, "c": 8.887, "alpha": 61.16, "beta": 61.39, "gamma": 60.29}, "sites": [["Mo", "1a", 0, 0, 0], ["Mo", "1a", 0.2108, 0.2272, 0.3598], ["Mo", "1a", 0.4933, 0.5018, 0.511], ["Mo", "1a", 0.7141, 0.7217, 0.8646], ["P", "1a", 0.1071, 0.8238, 0.6909], ["P", "1a", 0.3167, 0.6134, 0.1857], ["P", "1a", 0.3946, 0.1084, 0.6813], ["P", "1a", 0.5965, 0.9047, 0.1779], ["P", "1a", 0.8246, 0.3932, 0.6821], ["P", "1a", 0.8816, 0.333, 0.1868], ["O", "1a", 0.0658, 0.2671, 0.2317], ["O", "1a", 0.1008, 0.8249, 0.8664], ["O", "1a", 0.1491, 0.8011, 0.1641], ["O", "1a", 0.1544, 0.9913, 0.5298], ["O", "1a", 0.2117, 0.0809, 0.842], ["O", "1a", 0.259, 0.6379, 0.6645], ["O", "1a", 0.2749, 0.4555, 0.1928], ["O", "1a", 0.3429, 0.5609, 0.3638], ["O", "1a", 0.3491, 0.1741, 0.5051], ["O", "1a", 0.4264, 0.2622, 0.6858], ["O", "1a", 0.4442, 0.0918, 0.2044], ["O", "1a", 0.495, 0.6312, 0.0267], ["O", "1a", 0.5551, 0.9222, 0.6917], ["O", "1a", 0.5727, 0.7371, 0.3433], ["O", "1a", 0.6014, 0.8957, 0.0085], ["O", "1a", 0.6373, 0.445, 0.6613], ["O", "1a", 0.7177, 0.3412, 0.3623], ["O", "1a", 0.7875, 0.922, 0.1405], ["O", "1a", 0.82, 0.5372, 0.7383], ["O", "1a", 0.8631, 0.1971, 0.8248], ["O", "1a", 0.8708, 0.5209, 0.0385], ["O", "1a", 0.9035, 0.1796, 0.1309], ["O", "1a", 0.9164, 0.8332, 0.7071], ["O", "1a", 0.9839, 0.3867, 0.5011]], "relaxed_in": "r²SCAN+U (U = 2.7 eV on Mo)", "starting_structure": "a calculated one from the Materials Project"}, "ground_state": {"method": "r²SCAN+U", "program": "dft", "energy_above_hull_meV_per_atom": 17, "magnetic_order": "ferrimagnetic", "kind_of_order_is_decided_in_this_method": false}, "notes_on_the_results": {"notes": ["Every transition is moved up by 0.25 eV, which makes the least direct gap 1.34 eV, as in HSE06. That is also its band gap, to within 0.02 eV.", "The transition across r²SCAN+U's least direct gap, at a point near k = (−0.07, 0.05, 0.4), is weak: its Kane energy 2|p|²/m is 0.04 eV, as a mean over polarisations. No transition at that point up to 3.0 eV higher has a mean Kane energy of 1 eV.", "The polarisations' onsets lie close together: their spread, from where one reaches 1 per μm to where all do, is 0.04 eV.", "Up to 8 eV, the mean ε₂, smoothed, has peaks of 1.1 at 1.5 eV, 2.7 at 3.6 eV and 2.3 at 5.0 eV.", "Light of 589 nm lies above the direct gap, so the index there is the real part of a complex one, which we haven't tested and which can change fast with the wavelength. The mean index rises by 0.0471 from 656 to 486 nm, for an Abbe number of 21.5, which doesn't count, since the crystal absorbs at or near those wavelengths.", "Sunlight (AM1.5G) offers 35.2 mA/cm² above the band gap of 1.33 eV, of which a film 500 nm thick on a mirror, with no reflection at its front, absorbs 32.5. With only the radiative loss of a perfect absorber with that gap, a film's efficiency would be 30.9%.", "HSE06 can hold up moments and open a false gap in a compound of a 4d or 5d metal that is really a metal, as many ruthenates and molybdates are.", "The remaining notes are on the crystal's structure and ground state.", "The crystal's relaxation began in space group C2 with 34 atoms in the primitive cell, and didn't keep that symmetry.", "Another structure of this formula, one from the Materials Project in space group P2_1/c, lies 17 meV per atom below the crystal.", "The magnetic order is undecided, since the lowest states are too close to rank with confidence.", "The gap depends on the order: in r²SCAN+U and on the same k-points, another state, with opposed spins and no net moment, has a gap that is 0.07 eV wider."]}, "run_times": {"this_property": ["HSE06 single point with band energies (34 atoms, 3×3×3 k-mesh, bands at 9 k-points, spin-polarised): 2.8 min on 32 vCPUs (AMD EPYC).", "PBEsol+U single point, 2 runs (34 atoms, 8 k-points, spin-polarised): 28 to 29 s each on 4 vCPUs (AMD EPYC).", "PBEsol+U search for the lowest filling of the orbitals (34 atoms, 8 k-points, spin-polarised, light settings): 3.1 min on 4 vCPUs (AMD EPYC).", "HSE06 single point with band energies (34 atoms, 3×3×3 k-mesh, bands at 9 k-points, spin-polarised): 13 min on 32 vCPUs (AMD EPYC).", "r²SCAN+U single point with independent-particle optics, 2 runs (34 atoms, 128 k-points, spin-polarised): 4.5 min (1 k-point for the optics, 64 empty bands) and 55 min (122 empty bands) on 16 vCPUs (AMD EPYC).", "Together these used 25 vCPU-hours."]}}